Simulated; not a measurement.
{"formula": "TlHgVO5", "space_group": "C2/c", "property": "electric field gradients and quadrupole couplings", "method": {"name": "r²SCAN", "program": "dft", "known_error": "These runs use's own PAW data, which differ from the ground state's."}, "notes": ["The gradients are for atoms at rest. Vzz is the tensor's principal value of largest size. A coupling is the size of eQVzz/h, for the isotope's tabulated quadrupole moment Q (Stone, IAEA, INDC(NDS)-0833, 2021). A site's number counts its element's sites in the structure's order.", "Spin–orbit coupling is left out, which can move the gradients at and beside Tl and Hg. In our tests it moved some heavy elements' by next to nothing, and Bi's in Bi₂Se₃ by over half.", "We haven't compared a gradient at Tl and Hg with measurement, so the known error doesn't cover it.", "The remaining notes are on the crystal's structure and ground state.", "The gap in r²SCAN is typically 20 to 30% too narrow, by our tests."], "caution": "Some of these results are doubtful; see the notes after them.", "structure": {"cell": {"a": 7.517, "b": 9.014, "c": 7.619, "beta": 113.47}, "sites": [["Tl", "4a", 0, 0, 0], ["Hg", "4e", 0, 0.3331, 0.25], ["V", "4e", 0, 0.6606, 0.25], ["O", "4e", 0, 0.1039, 0.25], ["O", "8f", 0.1009, 0.2291, 0.6342], ["O", "8f", 0.1719, 0.4555, 0.9122]], "relaxed_in": "r²SCAN", "starting_structure": "a calculated one from the Alexandria database"}, "values": {"sites": {"Tl": {"Vzz_1e21_V_per_m2": -32.0, "asymmetry": 0.3}, "Hg": {"Vzz_1e21_V_per_m2": 37.6, "asymmetry": 0.98, "isotope": "201Hg", "quadrupole_coupling_size_MHz": 352, "highest_NQR_line_MHz": 203}, "V": {"Vzz_1e21_V_per_m2": 1.27, "asymmetry": 0.58, "isotope": "51V", "quadrupole_coupling_size_MHz": 1.59, "highest_NQR_line_MHz": 0.329}, "O1": {"Vzz_1e21_V_per_m2": -16.1, "asymmetry": 0.1, "isotope": "17O", "quadrupole_coupling_size_MHz": 9.95, "highest_NQR_line_MHz": 2.98}, "O2": {"Vzz_1e21_V_per_m2": 3.02, "asymmetry": 0.49, "isotope": "17O", "quadrupole_coupling_size_MHz": 1.87, "highest_NQR_line_MHz": 0.537}, "O3": {"Vzz_1e21_V_per_m2": -4.32, "asymmetry": 0.8, "isotope": "17O", "quadrupole_coupling_size_MHz": 2.68, "highest_NQR_line_MHz": 0.732}}}, "ground_state": {"method": "r²SCAN", "program": "dft", "energy_above_hull_meV_per_atom": 37, "magnetic_order": "none"}, "notes_on_the_results": {"notes": ["Where the asymmetry is near 1, Vzz's sign and axis say little.", "The remaining notes are on the crystal's structure and ground state.", "The crystal's relaxation moved far from the starting structure."]}, "run_times": {"this_property": ["r²SCAN single point with electric field gradients (16 atoms, 175 k-points): 84 s on 4 vCPUs (Intel Xeon)."]}}